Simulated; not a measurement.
{"formula": "ScMnGa", "space_group": "P6_3/mmc", "property": "magnetic ground state among collinear orders", "method": {"name": "r²SCAN", "program": "dft", "known_error": "On metals of V to Ni other than oxides and halides in our tests, it told rightly whether a magnet has a net moment or is an antiferromagnet in 82 of 96, made strong magnets' net moments 14% too large on average, and gave moments to 13 of 22 that have no magnetic order. Its competing phases and elements may have used any of our builds. Put on one zero, their energies agreed within 0.13 meV per atom in nine of ten, but about one magnetic run in fifty ended in another state."}, "notes": ["The moments are spins alone, and a site's is that within a sphere whose radius is about 0.4 of its atom's shortest bond.", "Plain r²SCAN's moments in the antiferromagnetic metals that we tested were about right where the measured ones are large, but 1 to 2 μB too high where those are about 2 μB or less. Plain r²SCAN also gives moments, small or large, to many metals that have no magnetic order.", "r²SCAN's large moments on Mn made several metals' volumes over 5% too large in our tests."], "caution": "Some of these results are doubtful; see the notes after them.", "values": {"magnetic_order": "antiferromagnetic", "kind_of_order_is_decided_in_this_method": true, "net_moment_μB_per_formula_unit": 0.0, "site_moments_μB": {"Sc": [0.09, -0.09], "Mn": [3.78, -3.78]}, "list_of_orders": [{"order": "parallel spins", "energy_meV_per_magnetic_atom": 0}, {"order": "the ground state's order (spins opposed in 1/3 of the Mn–Mn pairs at 4.00 Å, 2/3 at 4.47 Å and 2/3 at 5.99 Å)", "energy_meV_per_magnetic_atom": 1.0}, {"order": "spins opposed in 1/3 of the Mn–Mn pairs at 4.00 Å, 2/3 at 4.47 Å and all at 5.99 Å", "energy_meV_per_magnetic_atom": 1.8}, {"order": "spins opposed in all of the Mn–Mn pairs at 4.00 Å, none at 4.47 Å and all at 5.99 Å", "energy_meV_per_magnetic_atom": 14.1}]}, "structure": {"cell": {"a": 4.473, "c": 6.107}, "sites": [["Sc", "2a", 0, 0, 0], ["Mn", "2c", "1/3", "2/3", 0.25], ["Ga", "2d", "1/3", "2/3", 0.75]], "relaxed_in": "r²SCAN", "starting_structure": "a calculated one from the Alexandria database"}, "ground_state": {"method": "r²SCAN", "program": "dft", "energy_above_hull_meV_per_atom": 39}, "notes_on_the_results": {"notes": ["By their coarse meshes of k-points, the list's energies can be several meV off.", "The crystal lies 39 meV per atom above another structure of this formula, one from our own calculations in space group P-62m.", "Spins are opposed in 1/3 of the Mn–Mn pairs at 4.00 Å and in 2/3 at 4.47 Å. The spins form (110) layers 2.2 Å apart, two up and two down.", "This is the lowest state found from seven collinear starts. The list's distances and energies, per Mn, are from rougher runs with fewer k-points, on the structure relaxed from parallel spins. With the two compared states relaxed and with the full k-points, this state lies 9.0 meV per Mn below parallel spins. The list leaves out further states, from +40 up.", "By our own fit to the orders' energies, the couplings compete. So a non-collinear order, which this search leaves out, may be lower.", "In its magnetic order, a distortion strains the crystal by up to 0.4% and shifts atoms by up to 0.05 Å, which is averaged out in the structure that is given."]}}